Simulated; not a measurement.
{"property": "capture of carriers at a defect's level", "host": "Hf₀.₅Zr₀.₅O₂ in hafnia's polar orthorhombic form, with Hf and Zr in alternate (001) planes", "formula": "HfZrO4", "space_group": "Pc", "defect": "Al on a site of Zr next to Si on a site of Hf", "symbol": "Al_Zr–Si_Hf", "level": "(-1/-2)", "method": "Every value is calculated by DFT, and not measured, in our plane-wave PAW DFT code. Each is under its method's name: the screened hybrid HSE06; DD-r²SCAN, which is r²SCAN with a share of 1/ε∞ = 0.205 of unscreened exact exchange; the middle-range hybrid HISS; or plain r²SCAN, whose gap is too narrow. The cell has 144 sites, on r²SCAN's lattice, with one mean-value k-point and smooth cutoffs centred on 510 eV (HSE06 and HISS) and 540 eV (DD-r²SCAN and r²SCAN). Each charge's start came from a search of many sites, shapes and spins in r²SCAN and HSE06, on an earlier build. HSE06 relaxed those starts. To find two states that a downhill path joins, one charge's structure is then given the other charge and relaxed. Each method relaxed both states at those spins, and followed each along the line through the minima, with closed shells kept unpolarised. Lower electronic states were searched for at both minima's structures, and not at the other points. The points take a looser SCF tolerance than the default, which moved a test's energy by under 0.2 meV. Where the carrier leaves its orbital on the defect, the difference of the two curves is extended as a straight line. Levels have Kumagai and Oba's correction (Phys. Rev. B 89, 195205), and count from that method's own band edges. The ions beyond the cell are added, as a second vibration that a point charge displaces, to the relaxation energies, Huang–Rhys factors, light, barriers and cross-sections. Cross-sections follow Alkauskas, Yan and Van de Walle (Phys. Rev. B 90, 075202), on each method's anharmonic curves. All take HSE06's electron–phonon coupling with the bands within 26 meV of the edge, uncorrected for the cell's charge, and a point charge's Sommerfeld factor at HSE06's harmonic mean mass. That analysis is by our own code. There is no spin–orbit coupling, dispersion term, vibrational entropy or narrowing of the gap by vibrations.", "lab_check": {"result": "This kind missed most of the marks that were set before it was compared with measurements. Only its levels passed. The figures are HSE06's, mostly for Si, Ge and GaN, and no gate oxide or silicon nitride was checked.", "levels": "Passed in HSE06 and DD-r²SCAN, and missed in the other two. 55 of 57 were found, and missed by 0.13 eV on average (10% of the gap), and by up to 0.67. DD-r²SCAN's missed by 0.13, HISS's by 0.18 and r²SCAN's by 0.28. Differences within a host missed by 0.14 eV, which is 90% of their mean size, though those over 0.2 eV had the right sign in 93% of pairs. The only three in oxides (Ga₂O₃ and ZnO) were all about 0.4 eV too shallow (34 to 71% of their depth). HSE06's gaps of GaN and AlN are 8% too narrow, and the other hybrids' 5 to 16% too wide. Oxides' gaps may be further off.", "relaxation_energies": "Missed. 20 were too large by 0.17 eV on average (53% of the measured mean), as an offset and not a factor, and the other hybrids' were larger still. In GaN about 0.07 eV of that comes from how the measured ones are defined. Changes within a host were good to 28%, and those over 0.1 eV had the right sign in 96% of pairs. Ten phonon energies were 37% too low, largely as they leave out the ions beyond the cell.", "light": "Missed. All 16 energies were too low, by 0.45 eV on average (17%; DD-r²SCAN's missed by 12% and HISS's by 11%) and by up to 1.3 in ZnO, though changes over 0.2 eV within a host all had the right sign. Ten widths in GaN were within 11% on average, but their order was unreliable.", "cross_sections": "Missed badly. 30 of 44 got a value. The 16 that release under three times their relaxation energy were off by a median factor of 10, and by up to 10⁵. The other 14 were off by a median factor of about 6,000, and by up to 10¹⁰ or more, nearly all too low, as were all 7 at attractive centres.", "barriers": "Missed. The cross-sections' own had a value for only 11, which missed by 0.02 eV on average, or as much as their size. Of the 16 classical barriers on the curves, 8 were under 0.1 eV, and the rest were 0.12 to 2.3 eV. So a high barrier or a small cross-section here doesn't show that the real capture is slow."}, "known_error": "A random sample, of 69 levels of 25 defects, was repeated in HSE06 in a cell about twice as large, at one k-point. In gaps over 2 eV the levels moved by 0.3% of the gap on average, the relaxation energies by 1.5% of their mean and the barriers by 5% of theirs. In narrower gaps those were 1.3%, 7% and 27%, the last mostly in a few cases. Cross-sections typically moved under twofold, but at worst by over 10⁵ (in Ge). By the later, fuller set of those repeats, about one in nine distances between the minima, and one in seven Huang–Rhys factors, moved by 10% or more. Searching 26 crossings in all coordinates changed their barriers by about 20% of their mean, and lowered 5 by over 0.1 eV. In a small cell, VASP's HSE06 repeated 172 sums of the two relaxation energies to 0.3% of their mean in the wider gaps, and to 0.5% in the narrower. In one more it ended in another electronic state, and was 55% higher. A barrier that rests on an extended curve is rough. Searching 61 defects again, with three times the random moves, found a lower state at 7 of their 183 stable charges (4%).", "definitions": "Q is the mass-weighted distance along the straight line from the higher charge's minimum (x = 0) to the lower's (x = 1). A charge's relaxation energy is its energy at the other's structure above its own minimum. Its phonon energy is from the cell's curvature along Q about that minimum, and its Huang–Rhys factor counts the phonons in its relaxation. A barrier on the curves is the least classical energy at which the two states meet, with the carrier at its band's edge. Tunnelling or a crossing off the line can make a real activation energy far lower, and a repulsive centre's field adds to it. Marcus's is (released − λ)²/4λ, for the mean relaxation energy λ, where the two are within twofold. A capture is inverted if it releases more than the final charge's relaxation energy. Light's energies are vertical ones, between the level and that band's edge. They're given where they lie in the gap and both charges keep the carrier on the defect, and don't show that it glows. A width is at half height, for a Gaussian. It takes one vibration along the line for all those in the cell, and so is narrower than they would give wherever soft and stiff ones both take part. A cross-section is for direct capture by many phonons alone, into one final structure, and is the coefficient over √(3kT/m), with the density-of-states mass. It leaves out capture through excited or hydrogen-like states, other vibrations, Auger capture and light, so a real one can be far larger. The carrier is taken to be in its band, though many oxides trap holes by themselves. A host's atom between the sites, with an empty site beside it, has sometimes just swung aside by about 1 Å, with its bonds whole. A small v is a vacancy.", "notes_with_values_in_HSE06_unless_they_name_another_method": ["In this host HSE06 traps a hole with no defect, about 0.35 eV from its band's edge. So a defect binds one only by as much as its level is deeper than that.", "Some of these results are doubtful; see the notes after them."], "band_gap_eV": {"HSE06": 5.62, "DD-r²SCAN": 6.33, "HISS": 6.49, "r²SCAN": 4.47}, "level_above_valence_band_eV": {"HSE06": 5.59, "DD-r²SCAN": 5.98, "HISS": 6.27}, "distance_between_the_minima_u½Å": {"HSE06": 3.09, "DD-r²SCAN": 3.15, "HISS": 2.2}, "longest_move_of_an_atom_Å": {"HSE06": 0.27, "DD-r²SCAN": 0.29, "HISS": 0.21}, "part_of_each_relaxation_energy_from_ions_beyond_the_cell_eV": 0.29, "states": [{"charge": -1, "net_spin_μB": 0, "structure_in_HSE06": "One Si lies on a 7-fold site of Hf, with 5 O at 1.72 to 1.87 Å. Those two atoms are 4.26 Å apart.", "relaxation_energy_eV": {"HSE06": 1.19, "DD-r²SCAN": 1.26, "HISS": 1.13}, "phonon_energy_meV": {"HSE06": 30, "DD-r²SCAN": 30, "HISS": 39}, "Huang_Rhys_factor": {"HSE06": 34.0, "DD-r²SCAN": 36.0, "HISS": 25.0}}, {"charge": -2, "net_spin_μB": 1, "structure_in_HSE06": "One Al lies on a 7-fold site of Zr, with 6 O at 1.91 to 2.09 Å. One Si lies on a 7-fold site of Hf, with 6 O at 1.74 to 2.21 Å. Those two atoms are 4.22 Å apart.", "relaxation_is_a_rough_one_from_an_extended_curve_in": "HSE06, DD-r²SCAN and HISS", "relaxation_energy_eV": {"HSE06": 0.82, "DD-r²SCAN": 0.93, "HISS": 0.99}, "phonon_energy_meV": {"HSE06": 23, "DD-r²SCAN": 25, "HISS": 36}, "Huang_Rhys_factor": {"HSE06": 26.0, "DD-r²SCAN": 29.0, "HISS": 23.0}}], "electron_capture": {"reaction": "Al_Zr–Si_Hf(-1) + e⁻ → Al_Zr–Si_Hf(-2)", "centre": "repulsive", "energy_released_eV": {"HSE06": 0.03, "DD-r²SCAN": 0.35, "HISS": 0.22}, "barrier_rests_on_an_extended_curve_in": "HSE06, DD-r²SCAN and HISS", "Marcus's_barrier_eV": {"HSE06": 0.24, "DD-r²SCAN": 0.13, "HISS": 0.17}, "absorbed_light_that_frees_the_carrier_eV": {"HSE06": 1.22, "DD-r²SCAN": 1.61, "HISS": 1.35}, "direct_multiphonon_cross_section_at_300_K_cm²": {"HSE06": 1.9e-19, "DD-r²SCAN": 1.9e-17, "HISS": 9.1e-19}, "its_range_among_the_hybrids_in_decades": 2.0, "in_HSE06": {"coupling_eV_per_u½Å": 0.044, "coupling_taken_at": "Al_Zr–Si_Hf(-2)", "Sommerfeld_factor_at_300_K": 0.015, "coefficient_at_300_K_cm³_per_s": 1.7e-12, "cross_section_cm²": {"150 K": 2.9e-22, "450 K": 2.8e-18}, "its_activation_energy_near_300_K_eV": 0.2}}, "hole_capture": {"reaction": "Al_Zr–Si_Hf(-2) + h⁺ → Al_Zr–Si_Hf(-1)", "centre": "attractive", "energy_released_eV": {"HSE06": 5.59, "DD-r²SCAN": 5.98, "HISS": 6.27}, "barrier_on_the_curves_eV": {"HSE06": "over 2.5", "DD-r²SCAN": "over 2.5", "HISS": "over 2.5"}, "Marcus's_barrier_eV": {"HSE06": "over 2.5", "DD-r²SCAN": "over 2.5", "HISS": "over 2.5"}, "emitted_light_eV": {"HSE06": 4.4, "DD-r²SCAN": 4.72, "HISS": 5.14}, "its_width_at_0_K_eV": {"HSE06": 0.54, "DD-r²SCAN": 0.54, "HISS": 0.56}, "doubts_on_the_cross_section": "In HSE06 the capture releases over three times its relaxation energy, where one vibration gives far too little, and other routes usually take over. The coupling along the line is very weak, as it is where symmetry forbids it, so other vibrations, or a band just past the edge, may carry the capture. An attractive centre often captures much faster through its hydrogen-like states.", "direct_multiphonon_cross_section_at_300_K_cm²": {"HSE06": "under 1e-24", "DD-r²SCAN": "under 1e-24", "HISS": "under 1e-24"}, "in_HSE06": {"coupling_eV_per_u½Å": 0.0001, "coupling_taken_at": "Al_Zr–Si_Hf(-2)", "Sommerfeld_factor_at_300_K": 18.0}}, "agreement_between_methods": {"the_level_lies": {"in the gap's upper half": "HSE06, DD-r²SCAN and HISS"}, "the_lower_barrier_on_the_curves_is": {"the electron's": "HSE06, DD-r²SCAN and HISS"}, "the_electron's_capture_is": {"not inverted": "HSE06, DD-r²SCAN and HISS"}, "the_hole's_capture_is": {"inverted": "HSE06, DD-r²SCAN and HISS"}, "range_of_λ_among_the_hybrids_as_percent_of_its_mean": 9}, "atoms_in_HSE06": {"orbital_that_takes_the_carrier": "By Löwdin's projections at x = 0.5 and one k-point, which can make like atoms differ, it has 45% on Zr1 (mostly d), 15% on Zr2 (mostly d) and 6% on Hf2 (mostly d), and 17% on the half of the atoms that is furthest from the defect.", "bonds_and_near_distances_that_change_most_Å_from_-1_to_-2": ["Zr1–O14 3.092 → 2.851", "Zr1–O16 2.373 → 2.598", "Hf3–O15 3.200 → 3.012", "O13–Zr1 2.123 → 2.300", "O12–Si1 2.343 → 2.212", "Hf1–O15 2.233 → 2.123"], "columns": "atom | place at x = 0, in Å from the defect's middle | move to x = 1, in Å | moments at x = 0 and 1, in μB | Bader charges likewise", "about_those_places": "The cell is periodic, and some of these atoms lie nearer to each other, or to the defect's middle, by their images in the next cell than by these places."}, "curves_in_HSE06": {"columns": "x | Q in u½Å | the cell's energy in eV above its own minimum, of Al_Zr–Si_Hf(-1) | of Al_Zr–Si_Hf(-2). Brackets mark a point that the curve leaves out, as one charge's electrons are changing their state there or before it, and a dash one that wasn't obtained.", "points": ["-1.47 | -4.53 | 2.626 | (2.772)", "-1.11 | -3.43 | 1.422 | (1.592)", "-0.75 | -2.32 | 0.619 | (0.809)", "-0.38 | -1.18 | 0.153 | (0.358)", "0.00 | 0.00 | 0.000 | (0.205)", "0.25 | 0.77 | 0.061 | (0.197)", "0.50 | 1.54 | 0.236 | 0.121", "0.75 | 2.31 | 0.518 | 0.035", "1.00 | 3.09 | 0.902 | 0.000", "1.51 | 4.67 | 1.991 | 0.185", "1.91 | 5.90 | 3.101 | 0.617", "2.34 | 7.24 | 4.582 | 1.409", "2.80 | 8.63 | 6.417 | 2.607"]}, "host_crystal": {"primitive_cell_Å": ["0.0000 5.0511 0.0000", "-0.0077 0.0000 5.0781", "5.2654 0.0000 -0.0080"], "supercell_matrix": [[-2, 1, -1], [1, -2, -1], [-1, -2, 1]], "nearest_image_Å": 12.5, "means_over_directions_in_r²SCAN": {"optical_permittivity": 4.88, "static_permittivity": 23.6, "mean_longitudinal_optical_phonon_meV": 83}, "masses_of_one_band_and_valley_in_HSE06": {"electron": {"density_of_states": 1.8, "harmonic_mean": 1.8}, "hole": {"density_of_states": 2.5, "harmonic_mean": 1.7}}}, "notes_on_the_results": {"notes_with_values_in_HSE06_unless_they_name_another_method": ["This Al_Zr–Si_Hf(-2) lies 0.40 eV above the lowest that was found at that charge, and so is metastable. The level between the two charges' lowest states is at 5.19 eV from the valence band's edge.", "In r²SCAN a carrier spread over the cell on relaxing, so there are no values.", "With no defect, this host traps electrons in HSE06, and this level is little deeper than that, if at all. "]}, "run_times": ["HSE06 relaxation and search for lower electronic states in our DFT code, 4 runs (144 atoms): 27 to 56 s each on one H100.", "HSE06 in our DFT code: both charges' relaxations, the points of both curves, and the searches for lower electronic states (144 atoms): 242 s on one H100.", "HSE06 relaxation of the perfect supercell, and band edges in the primitive cell, in our DFT code (144 atoms): 24 s on one H200.", "HSE06 electron–phonon couplings with the band edges in our DFT code (144 atoms): 105 s on one H100.", "DD-r²SCAN in our DFT code: both charges' relaxations, the points of both curves, and the searches for lower electronic states (144 atoms): 299 s on one H100.", "DD-r²SCAN relaxation of the perfect supercell, and band edges in the primitive cell, in our DFT code (144 atoms): 24 s on one H200.", "HISS in our DFT code: both charges' relaxations, the points of both curves, and the searches for lower electronic states (144 atoms): 361 s on one H100.", "HISS relaxation of the perfect supercell, and band edges in the primitive cell, in our DFT code (144 atoms): 34 s on one H200.", "r²SCAN in our DFT code: both charges' relaxations, the points of both curves, and the searches for lower electronic states (144 atoms): 1,108 s on 32 vCPUs (AMD EPYC 9755).", "r²SCAN relaxation of the perfect supercell, and band edges in the primitive cell, in our DFT code (144 atoms): 17 s on 32 vCPUs (AMD EPYC)."]}